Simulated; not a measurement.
{"series": "Ions by the loss of NMe2 from Zr(NMe2)X, in the gas", "what_changes": "the ligand X", "about": "These values are gathered from the members' own records, and the series may have further members that aren't given here. A pair of members is compared in the methods that have both. The methods disagree on it if two put it in opposite orders, each by more than any stated margin, and it's otherwise too close to tell if one is within that margin. Signs are counted likewise. A percentage is null where the mean size is within the margin. Agreement between methods doesn't show that they're right.", "quantities": [{"quantity": "the threshold at 0 K of dissociative attachment, with the electron on what is lost, in eV", "methods_and_checks": ["A threshold is the least energy that an electron has to bring for the parts at rest, with no barrier or resonance calculated, and a negative one means that the step gives out energy. Single points in PySCF, in a triple-zeta basis with diffuse functions (quadruple zeta for CCSD(T)), on ωB97X-D3(BJ) structures, with a shared spin–orbit shift and, unless the value is vertical, zero-point energy. A member may never have been made. Each ion has the lowest form that any start reached. Other isomers weren't searched for, and may lie lower. Thresholds of attachment aren't checked against measurements."], "members": [{"member": "e⁻ + ZrCp(NMe2) → ZrCp + NMe2⁻ (X = Cp)", "note": "The doublet of ZrCp lies too close to its quartet to be sure of its spin.", "ωB97M-V": 3.35, "PBE0-D3(BJ)": 3.24, "r²SCAN-D4": 3.2, "B2GP-PLYP-D3(BJ)": 3.55, "CCSD(T)": 3.49}, {"member": "e⁻ + ZrF(NMe2) → ZrF + NMe2⁻ (X = F)", "note": "The methods disagree on the spin of ZrF(NMe2): the singlet is lower in ωB97M-V, by up to 0.04 eV. The relaxed ZrF(NMe2) is taken as the triplet in every method. The methods disagree on the spin of ZrF: the quartet is lower in PBE0-D3(BJ) and r²SCAN-D4, by up to 0.18 eV. The relaxed ZrF is taken as the doublet in every method. Its own record has more doubts.", "ωB97M-V": 3.2, "PBE0-D3(BJ)": 3.59, "r²SCAN-D4": 3.45, "B2GP-PLYP-D3(BJ)": 3.45, "CCSD(T)": 3.23}, {"member": "e⁻ + ZrCl(NMe2) → ZrCl + NMe2⁻ (X = Cl)", "note": "The methods disagree on the spin of ZrCl(NMe2): the singlet is lower in ωB97M-V, by up to 0.02 eV. The relaxed ZrCl(NMe2) is taken as the triplet in every method. The doublet of ZrCl lies too close to its quartet to be sure of its spin.", "ωB97M-V": 3.49, "PBE0-D3(BJ)": 3.51, "r²SCAN-D4": 3.43, "B2GP-PLYP-D3(BJ)": 3.72, "CCSD(T)": 3.71}, {"member": "e⁻ + Zr(NH2)(NMe2) → Zr(NH2) + NMe2⁻ (X = NH2, amido)", "note": "The methods disagree on the spin of Zr(NH2)(NMe2): the triplet is lower in PBE0-D3(BJ) and r²SCAN-D4, by up to 0.04 eV. The relaxed Zr(NH2)(NMe2) is taken as the singlet in every method. The methods disagree on the spin of Zr(NH2): the quartet is lower in PBE0-D3(BJ) and r²SCAN-D4, by up to 0.06 eV. The relaxed Zr(NH2) is taken as the doublet in every method. Its own record has more doubts.", "ωB97M-V": 3.24, "PBE0-D3(BJ)": 3.43, "r²SCAN-D4": 3.38, "B2GP-PLYP-D3(BJ)": 3.4, "CCSD(T)": 3.29}, {"member": "e⁻ + Zr(NMe2)2 → Zr(NMe2) + NMe2⁻ (X = NMe2, dimethylamido)", "note": "The methods disagree on the spin of Zr(NMe2)2: the triplet is lower in r²SCAN-D4, by up to 0.03 eV. The relaxed Zr(NMe2)2 is taken as the singlet in every method. The methods disagree on the spin of Zr(NMe2): the quartet is lower in r²SCAN-D4, by up to 0.06 eV. The relaxed Zr(NMe2) is taken as the doublet in every method. Its own record has more doubts.", "ωB97M-V": 3.29, "PBE0-D3(BJ)": 3.47, "r²SCAN-D4": 3.43, "B2GP-PLYP-D3(BJ)": 3.4, "CCSD(T)": 3.33}, {"member": "e⁻ + Zr(NMe2)(OH) → Zr(OH) + NMe2⁻ (X = OH, hydroxo)", "note": "The methods disagree on the spin of Zr(NMe2)(OH): the triplet is lower in PBE0-D3(BJ) and r²SCAN-D4, by up to 0.05 eV. The relaxed Zr(NMe2)(OH) is taken as the singlet in every method. In ωB97M-V, Zr(NMe2)(OH) is a mixture of spins (⟨S²⟩ is 0.56, against 0.00 for a pure singlet), and no energy is corrected for that. Its own record has more doubts.", "ωB97M-V": 3.2, "PBE0-D3(BJ)": 3.41, "r²SCAN-D4": 3.33, "B2GP-PLYP-D3(BJ)": 3.36, "CCSD(T)": 3.22}], "agreement": {"margin": 0.05, "all methods": {"on_each_member's_sign": {"agree": 6, "disagree": 0}, "on_each_pair's_order": {"agree": 2, "disagree": 7, "too_close_to_tell": 6}}, "PBE0-D3(BJ) against ωB97M-V": {"on_each_member's_sign": {"agree": 6, "disagree": 0}, "on_each_pair's_order": {"agree": 4, "disagree": 6, "too_close_to_tell": 5}, "mean_difference": 0.147, "mean_absolute_difference_as_percent_of_the_mean_size": 5.6, "mean_absolute_difference_in_changes_between_members_as_percent_of_their_mean_size": 157.9}, "r²SCAN-D4 against ωB97M-V": {"on_each_member's_sign": {"agree": 6, "disagree": 0}, "on_each_pair's_order": {"agree": 3, "disagree": 4, "too_close_to_tell": 8}, "mean_difference": 0.075, "mean_absolute_difference_as_percent_of_the_mean_size": 4.4, "mean_absolute_difference_in_changes_between_members_as_percent_of_their_mean_size": 133.8}, "B2GP-PLYP-D3(BJ) against ωB97M-V": {"on_each_member's_sign": {"agree": 6, "disagree": 0}, "on_each_pair's_order": {"agree": 9, "disagree": 0, "too_close_to_tell": 6}, "mean_difference": 0.185, "mean_absolute_difference_as_percent_of_the_mean_size": 5.6, "mean_absolute_difference_in_changes_between_members_as_percent_of_their_mean_size": 48.7}, "CCSD(T) against ωB97M-V": {"on_each_member's_sign": {"agree": 6, "disagree": 0}, "on_each_pair's_order": {"agree": 11, "disagree": 0, "too_close_to_tell": 4}, "mean_difference": 0.0833, "mean_absolute_difference_as_percent_of_the_mean_size": 2.5, "mean_absolute_difference_in_changes_between_members_as_percent_of_their_mean_size": 68.7}}}, {"quantity": "the threshold at 0 K of dissociative ionisation, in eV", "methods_and_checks": ["A threshold is the least energy that an electron has to bring for the parts at rest, with no barrier or resonance calculated, and a negative one means that the step gives out energy. Single points in PySCF, in a triple-zeta basis with diffuse functions (quadruple zeta for CCSD(T)), on ωB97X-D3(BJ) structures, with a shared spin–orbit shift and, unless the value is vertical, zero-point energy. A member may never have been made. Each ion has the lowest form that any start reached. Other isomers weren't searched for, and may lie lower. The check that follows covers only the members that are marked as within it. On 16 measured thresholds of dissociative ionisation (of halomethanes, three hydrides and three carbonyls), ωB97M-V is off by a mean of 0.25 eV (2.1%), which passes the limit of 3% that was set beforehand, as do its trends."], "members": [{"member": "e⁻ + ZrCp(NMe2) → ZrCp⁺ + NMe2 + 2 e⁻ (X = Cp)", "ωB97M-V": 9.16, "PBE0-D3(BJ)": 9.12, "r²SCAN-D4": 9.1, "B2GP-PLYP-D3(BJ)": 9.34, "CCSD(T)": 9.44}, {"member": "e⁻ + ZrF(NMe2) → ZrF⁺ + NMe2 + 2 e⁻ (X = F)", "note": "The methods disagree on the spin of ZrF(NMe2): the singlet is lower in ωB97M-V, by up to 0.04 eV. The relaxed ZrF(NMe2) is taken as the triplet in every method.", "ωB97M-V": 10.43, "PBE0-D3(BJ)": 10.54, "r²SCAN-D4": 10.49, "B2GP-PLYP-D3(BJ)": 10.61, "CCSD(T)": 10.64}, {"member": "e⁻ + ZrCl(NMe2) → ZrCl⁺ + NMe2 + 2 e⁻ (X = Cl)", "note": "The methods disagree on the spin of ZrCl(NMe2): the singlet is lower in ωB97M-V, by up to 0.02 eV. The relaxed ZrCl(NMe2) is taken as the triplet in every method.", "ωB97M-V": 10.48, "PBE0-D3(BJ)": 10.53, "r²SCAN-D4": 10.5, "B2GP-PLYP-D3(BJ)": 10.64, "CCSD(T)": 10.7}, {"member": "e⁻ + Zr(NH2)(NMe2) → Zr(NH2)⁺ + NMe2 + 2 e⁻ (X = NH2, amido)", "note": "The methods disagree on the spin of Zr(NH2)(NMe2): the triplet is lower in PBE0-D3(BJ) and r²SCAN-D4, by up to 0.04 eV. The relaxed Zr(NH2)(NMe2) is taken as the singlet in every method. In ωB97M-V, Zr(NH2)(NMe2) is a mixture of spins (⟨S²⟩ is 0.56, against 0.00 for a pure singlet), and no energy is corrected for that.", "ωB97M-V": 9.78, "PBE0-D3(BJ)": 9.72, "r²SCAN-D4": 9.66, "B2GP-PLYP-D3(BJ)": 9.87, "CCSD(T)": 10.03}, {"member": "e⁻ + Zr(NMe2)2 → Zr(NMe2)⁺ (rearranged) + NMe2 + 2 e⁻ (X = NMe2, dimethylamido)", "note": "Zr(NMe2)⁺ has 1 new Zr–C contact at a bonding distance (2.59 Å) and 1 new Zr–H contact at a bonding distance (2.32 Å). So this value isn't comparable with an intact ion's. The methods disagree on the spin of Zr(NMe2)2: the triplet is lower in r²SCAN-D4, by up to 0.03 eV. The relaxed Zr(NMe2)2 is taken as the singlet in every method. In ωB97M-V, Zr(NMe2)2 is a mixture of spins (⟨S²⟩ is 0.52, against 0.00 for a pure singlet), and no energy is corrected for that.", "ωB97M-V": 9.49, "PBE0-D3(BJ)": 9.36, "r²SCAN-D4": 9.32, "B2GP-PLYP-D3(BJ)": 9.52, "CCSD(T)": 9.71}, {"member": "e⁻ + Zr(NMe2)(OH) → Zr(OH)⁺ + NMe2 + 2 e⁻ (X = OH, hydroxo)", "note": "The methods disagree on the spin of Zr(NMe2)(OH): the triplet is lower in PBE0-D3(BJ) and r²SCAN-D4, by up to 0.05 eV. The relaxed Zr(NMe2)(OH) is taken as the singlet in every method. In ωB97M-V, Zr(NMe2)(OH) is a mixture of spins (⟨S²⟩ is 0.56, against 0.00 for a pure singlet), and no energy is corrected for that.", "ωB97M-V": 9.88, "PBE0-D3(BJ)": 9.79, "r²SCAN-D4": 9.73, "B2GP-PLYP-D3(BJ)": 9.95, "CCSD(T)": 10.09}], "agreement": {"margin": 0.05, "all methods": {"on_each_member's_sign": {"agree": 6, "disagree": 0}, "on_each_pair's_order": {"agree": 14, "disagree": 0, "too_close_to_tell": 1}}, "PBE0-D3(BJ) against ωB97M-V": {"on_each_member's_sign": {"agree": 6, "disagree": 0}, "on_each_pair's_order": {"agree": 14, "disagree": 0, "too_close_to_tell": 1}, "mean_difference": -0.0267, "mean_absolute_difference_as_percent_of_the_mean_size": 0.8, "mean_absolute_difference_in_changes_between_members_as_percent_of_their_mean_size": 17.2}, "r²SCAN-D4 against ωB97M-V": {"on_each_member's_sign": {"agree": 6, "disagree": 0}, "on_each_pair's_order": {"agree": 14, "disagree": 0, "too_close_to_tell": 1}, "mean_difference": -0.07, "mean_absolute_difference_as_percent_of_the_mean_size": 1.0, "mean_absolute_difference_in_changes_between_members_as_percent_of_their_mean_size": 18.1}, "B2GP-PLYP-D3(BJ) against ωB97M-V": {"on_each_member's_sign": {"agree": 6, "disagree": 0}, "on_each_pair's_order": {"agree": 14, "disagree": 0, "too_close_to_tell": 1}, "mean_difference": 0.118, "mean_absolute_difference_as_percent_of_the_mean_size": 1.2, "mean_absolute_difference_in_changes_between_members_as_percent_of_their_mean_size": 12.1}, "CCSD(T) against ωB97M-V": {"on_each_member's_sign": {"agree": 6, "disagree": 0}, "on_each_pair's_order": {"agree": 14, "disagree": 0, "too_close_to_tell": 1}, "mean_difference": 0.232, "mean_absolute_difference_as_percent_of_the_mean_size": 2.3, "mean_absolute_difference_in_changes_between_members_as_percent_of_their_mean_size": 4.9}}}, {"quantity": "the threshold at 0 K of dissociative attachment, with the electron on what remains, in eV", "methods_and_checks": ["A threshold is the least energy that an electron has to bring for the parts at rest, with no barrier or resonance calculated, and a negative one means that the step gives out energy. Single points in PySCF, in a triple-zeta basis with diffuse functions (quadruple zeta for CCSD(T)), on ωB97X-D3(BJ) structures, with a shared spin–orbit shift and, unless the value is vertical, zero-point energy. A member may never have been made. Each ion has the lowest form that any start reached. Other isomers weren't searched for, and may lie lower. Thresholds of attachment aren't checked against measurements."], "members": [{"member": "e⁻ + ZrCp(NMe2) → ZrCp⁻ + NMe2 (X = Cp)", "note": "In ωB97M-V, ZrCp⁻ is a mixture of spins (⟨S²⟩ is 2.20, against 2.00 for a pure triplet), and no energy is corrected for that.", "ωB97M-V": 3.17, "PBE0-D3(BJ)": 3.03, "r²SCAN-D4": 2.96, "B2GP-PLYP-D3(BJ)": 3.34, "CCSD(T)": 3.12}, {"member": "e⁻ + ZrF(NMe2) → ZrF⁻ + NMe2 (X = F)", "note": "The methods disagree on the spin of ZrF(NMe2): the singlet is lower in ωB97M-V, by up to 0.04 eV. The relaxed ZrF(NMe2) is taken as the triplet in every method. In the reference determinant of B2GP-PLYP-D3(BJ), ZrF⁻ is a mixture of spins (⟨S²⟩ is 2.21, against 2.00 for a pure triplet), which makes B2GP-PLYP-D3(BJ) less sure.", "ωB97M-V": 2.88, "PBE0-D3(BJ)": 3.0, "r²SCAN-D4": 3.0, "B2GP-PLYP-D3(BJ)": 3.2, "CCSD(T)": 2.96}, {"member": "e⁻ + ZrCl(NMe2) → ZrCl⁻ + NMe2 (X = Cl)", "note": "The methods disagree on the spin of ZrCl(NMe2): the singlet is lower in ωB97M-V, by up to 0.02 eV. The relaxed ZrCl(NMe2) is taken as the triplet in every method. In the reference determinant of B2GP-PLYP-D3(BJ), ZrCl⁻ is a mixture of spins (⟨S²⟩ is 2.22, against 2.00 for a pure triplet), which makes B2GP-PLYP-D3(BJ) less sure.", "ωB97M-V": 2.83, "PBE0-D3(BJ)": 2.96, "r²SCAN-D4": 2.93, "B2GP-PLYP-D3(BJ)": 3.11, "CCSD(T)": 2.93}, {"member": "e⁻ + Zr(NH2)(NMe2) → Zr(NH2)⁻ + NMe2 (X = NH2, amido)", "note": "The methods disagree on the spin of Zr(NH2)(NMe2): the triplet is lower in PBE0-D3(BJ) and r²SCAN-D4, by up to 0.04 eV. The relaxed Zr(NH2)(NMe2) is taken as the singlet in every method. In ωB97M-V, Zr(NH2)(NMe2) is a mixture of spins (⟨S²⟩ is 0.56, against 0.00 for a pure singlet), and no energy is corrected for that. Its own record has more doubts.", "ωB97M-V": 3.28, "PBE0-D3(BJ)": 3.25, "r²SCAN-D4": 3.2, "B2GP-PLYP-D3(BJ)": 3.47, "CCSD(T)": 3.35}, {"member": "e⁻ + Zr(NMe2)2 → Zr(NMe2)⁻ + NMe2 (X = NMe2, dimethylamido)", "note": "The methods disagree on the spin of Zr(NMe2)2: the triplet is lower in r²SCAN-D4, by up to 0.03 eV. The relaxed Zr(NMe2)2 is taken as the singlet in every method. In ωB97M-V, Zr(NMe2)2 is a mixture of spins (⟨S²⟩ is 0.52, against 0.00 for a pure singlet), and no energy is corrected for that. Its own record has more doubts.", "ωB97M-V": 3.33, "PBE0-D3(BJ)": 3.3, "r²SCAN-D4": 3.25, "B2GP-PLYP-D3(BJ)": 3.53, "CCSD(T)": 3.42}, {"member": "e⁻ + Zr(NMe2)(OH) → Zr(OH)⁻ + NMe2 (X = OH, hydroxo)", "note": "The methods disagree on the spin of Zr(NMe2)(OH): the triplet is lower in PBE0-D3(BJ) and r²SCAN-D4, by up to 0.05 eV. The relaxed Zr(NMe2)(OH) is taken as the singlet in every method. In ωB97M-V, Zr(NMe2)(OH) is a mixture of spins (⟨S²⟩ is 0.56, against 0.00 for a pure singlet), and no energy is corrected for that. Its own record has more doubts.", "ωB97M-V": 3.24, "PBE0-D3(BJ)": 3.17, "r²SCAN-D4": 3.12, "B2GP-PLYP-D3(BJ)": 3.45, "CCSD(T)": 3.3}], "agreement": {"margin": 0.05, "all methods": {"on_each_member's_sign": {"agree": 6, "disagree": 0}, "on_each_pair's_order": {"agree": 10, "disagree": 0, "too_close_to_tell": 5}}, "PBE0-D3(BJ) against ωB97M-V": {"on_each_member's_sign": {"agree": 6, "disagree": 0}, "on_each_pair's_order": {"agree": 11, "disagree": 0, "too_close_to_tell": 4}, "mean_difference": -0.00333, "mean_absolute_difference_as_percent_of_the_mean_size": 2.8, "mean_absolute_difference_in_changes_between_members_as_percent_of_their_mean_size": 50.9}, "r²SCAN-D4 against ωB97M-V": {"on_each_member's_sign": {"agree": 6, "disagree": 0}, "on_each_pair's_order": {"agree": 10, "disagree": 0, "too_close_to_tell": 5}, "mean_difference": -0.045, "mean_absolute_difference_as_percent_of_the_mean_size": 3.8, "mean_absolute_difference_in_changes_between_members_as_percent_of_their_mean_size": 61.3}, "B2GP-PLYP-D3(BJ) against ωB97M-V": {"on_each_member's_sign": {"agree": 6, "disagree": 0}, "on_each_pair's_order": {"agree": 12, "disagree": 0, "too_close_to_tell": 3}, "mean_difference": 0.228, "mean_absolute_difference_as_percent_of_the_mean_size": 7.3, "mean_absolute_difference_in_changes_between_members_as_percent_of_their_mean_size": 27.3}, "CCSD(T) against ωB97M-V": {"on_each_member's_sign": {"agree": 6, "disagree": 0}, "on_each_pair's_order": {"agree": 12, "disagree": 0, "too_close_to_tell": 3}, "mean_difference": 0.0583, "mean_absolute_difference_as_percent_of_the_mean_size": 2.4, "mean_absolute_difference_in_changes_between_members_as_percent_of_their_mean_size": 22.5}}}]}